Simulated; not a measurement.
{"formula": "BaZnCl4", "space_group": "Pnna", "property": "electric field gradients and quadrupole couplings", "method": {"name": "r²SCAN+rVV10", "program": "dft", "known_error": "In our tests on 74 crystals, 83 quadrupole couplings of various elements lay typically 10% from the measured ones, and within 25% four times in five, though small ones can be far off."}, "notes": ["The gradients are for atoms at rest. Vzz is the tensor's principal value of largest size. A coupling is the size of eQVzz/h, for the isotope's tabulated quadrupole moment Q (Stone, IAEA, INDC(NDS)-0833, 2021). A site's number counts its element's sites in the structure's order.", "The remaining notes are on the crystal's structure and ground state.", "The gap of a halide in r²SCAN+rVV10 is typically 25 to 35% too narrow, by our tests."], "structure": {"cell": {"a": 7.237, "b": 9.762, "c": 9.485}, "sites": [["Ba", "4d", 0.1796, 0.25, 0.25], ["Zn", "4c", 0.25, 0, 0.6786], ["Cl", "8e", 0.0033, 0.5397, 0.314], ["Cl", "8e", 0.163, 0.685, 0.9486]], "relaxed_in": "r²SCAN+rVV10", "starting_structure": "a calculated one from the Materials Project"}, "values": {"sites": {"Ba": {"Vzz_1e21_V_per_m2": -1.87, "asymmetry": 0.79, "isotope": "137Ba", "quadrupole_coupling_size_MHz": 10.7, "highest_NQR_line_MHz": 5.87}, "Zn": {"Vzz_1e21_V_per_m2": -1.61, "asymmetry": 0.26, "isotope": "67Zn", "quadrupole_coupling_size_MHz": 4.75, "highest_NQR_line_MHz": 1.41}, "Cl1": {"Vzz_1e21_V_per_m2": 9.58, "asymmetry": 0.25, "Vzz_axis": "towards a neighbouring Zn", "isotope": "35Cl", "quadrupole_coupling_size_MHz": 18.9, "highest_NQR_line_MHz": 9.56}, "Cl2": {"Vzz_1e21_V_per_m2": 9.41, "asymmetry": 0.58, "Vzz_axis": "towards a neighbouring Zn", "isotope": "35Cl", "quadrupole_coupling_size_MHz": 18.6, "highest_NQR_line_MHz": 9.8}}}, "ground_state": {"method": "r²SCAN+rVV10", "program": "dft", "energy_above_hull_meV_per_atom": 0, "magnetic_order": "none"}, "notes_on_the_results": {"notes": ["By Löwdin's projections, Cl1's p orbital along the axis of Vzz holds 1.79 electrons, and the two across it 1.89 each on average; Cl2's p orbital along the axis of Vzz holds 1.79 electrons, and the two across it 1.90 each on average. These counts move charge from anions to cations, so they compare only between sites with like neighbours, and to about 0.03 electron. In our tests an imbalance of under 0.2 electron followed the gradient poorly."]}, "run_times": {"this_property": ["r²SCAN+rVV10 single point with electric field gradients (24 atoms, 72 k-points): 16 s on 16 vCPUs (AMD EPYC).", "r²SCAN+rVV10 single point (24 atoms, 72 k-points): 25 s on 16 vCPUs (AMD EPYC).", "Together these used 11 vCPU-minutes."]}}